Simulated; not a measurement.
{"step": "SiHF3* → SiF3* + H*", "face": "Mo₅Si₃(110)", "about": "Part of a network of reactions for the thermal atomic layer deposition of Mo5Si3 on itself. The slab was cut from the crystal at rev-vdW-DF2's lattice (a = 9.661, c = 4.905 Å), and is 6.8 Å thick, with its lowest 39% of atoms held and Si outermost. In rev-vdW-DF2 it had the lowest surface energy of 18 endings of 3 low-index faces that aren't polar, each in its smallest cell, at chemical potentials midway between those of the film's equilibria with its two neighbouring solids. In rev-vdW-DF2's tests of this slab with Cl, CO and an adatom, a finer k-mesh than the energies' moved an energy of adsorption by up to 0.01 eV (0.7%), a wider cell (where the site was the same) by 0.010 eV (0.5%), and more held layers by 0.11 eV (5.8%), where the percentages are of those energies' mean size.", "method": "Plane-wave PAW DFT in our DFT code. rev-vdW-DF2 made the structures and vibrations, from starts that learned potentials proposed, and r²SCAN+rVV10, optB88-vdW and RPBE are single points on those structures. optB88-vdW is close kin to rev-vdW-DF2, so their agreement shows little, and RPBE has no dispersion, so it binds large fragments too weakly. A star marks what is adsorbed. Each fragment is alone in its cell on a clean face, where a film that grows is crowded and rough. Energies are electronic, with no zero-point energy unless they say so. The slab is Mo30Si24, with its lowest 21 atoms held, in a cell of 1.01 nm² by 25 Å, with a dipole correction. Its k-mesh is 2×2 shifted for structures and 3×3 for energies, which are extrapolated from a Gaussian smearing of 0.2 eV. Each energy had a search for lower electronic states. rev-vdW-DF2's also tested for a magnet, and the other methods have spin only where it found one. Wavenumbers are with the slab held still, so by the reduced mass the stretch of a bond to one of its atoms is too low, by up to about half where that atom is much the lighter. Reactants and products are each at their lowest found, and apart, from runs that aren't among those timed here. For a metal complex that any cycle doses, a whole silane, H2, O2, O3 and N2O, that is only among the forms in which it lands from the gas. Free molecules and solids were relaxed in rev-vdW-DF2 too, in cells and meshes of their own, and each method has one cutoff for them and the slab. Atoms count as bonded within 1.22 times the sum of their covalent radii plus 0.1 Å, and hollows of different stacking aren't told apart.", "search": "The learned potential PET-MAD began 18 scans and 40 guesses with the bonds half made, and refined the lowest, which it also tried at 24 other places. Another learned potential climbed from 32 copies of the lowest tops. DFT tried 1 of the lowest paths, and a lower one may exist. Moves between sites and conformers are taken to be faster than the step. One calculator jumped between all these structures, which is the likely cause of any warning on its trajectory's energy.", "known_errors": ["Against 15 barriers of small molecules on Ru, Rh, Ir and NiAl, derived from measurements (three are those of functionals that match molecular beams, one of them RPBE), the mean absolute error was 0.41 eV (46% of the mean size) in rev-vdW-DF2, 0.50 (55%) in r²SCAN+rVV10, 0.35 (39%) in optB88-vdW and 0.16 (18%) in RPBE. On average rev-vdW-DF2 put the 7 from the gas 0.56 eV (77%) too low, the 5 splittings on the surface 0.29 eV (31%) too low and the 3 recombinations 0.28 eV (22%) too high. In rev-vdW-DF2, 29 differences between them of over 0.2 eV (0.87 on average) were 58% off, and 86% had the right sign. So rev-vdW-DF2 missed our pass mark (0.2 eV and 25%, with differences under 50% off and 85% right in sign). RPBE met it. Trends between faces are barely tested. No measured case had a halogen, a precursor or a large ligand, or was on Mo or a silicide.", "A random 162 steps were searched again on PET-MAD alone, about three times as hard and from another seed. In rev-vdW-DF2 its top was over 0.1 eV lower (about 14% of a typical barrier) in 24, and that much higher in 11. Only 10 of the lower ones were converged saddles that lead to the products, and those were at most 0.5 eV lower.", "As a test of the program alone, VASP made r²SCAN+rVV10 single points on the same structures for 1099 steps of smaller fragments without spin. Its barriers differed from our DFT code's by a mean 0.004 eV (0.6% of their mean size), and by at most 0.03."], "outcome": "The top is a saddle that was converged on DFT's forces, with a negative curvature along its mode. DFT relaxations from its two sides gave the structures before and after it. Those could stop at 0.05 eV/Å, so either may be a shelf and no true minimum. The saddle's mode hardly changes the reacting Si–H distance, so it's mainly another motion, such as a turn, a slide or an approach to the slab.", "top_above_the_reactants_eV": {"rev-vdW-DF2": 0.17, "r²SCAN+rVV10": 0.14, "optB88-vdW": 0.19, "RPBE": 0.29, "range": "0.15 eV, 76% of their mean size (0.05 eV without RPBE)"}, "top_above_the_free_molecule_eV": {"rev-vdW-DF2": -0.06, "r²SCAN+rVV10": -0.14, "optB88-vdW": -0.12, "RPBE": 0.4, "range": "0.54 eV, 300% of their mean size (0.08 eV without RPBE)", "signs": "differ, but only by RPBE's"}, "reaction_energy_eV": {"rev-vdW-DF2": -1.08, "r²SCAN+rVV10": -1.19, "optB88-vdW": -1.01, "RPBE": -0.7, "range": "0.49 eV, 49% of their mean size (0.18 eV without RPBE)", "signs": "agree"}, "rates": {"about": "By transition-state theory, at kT/h over the highest in free energy of the top and the two sides, with no tunnelling, diffusion or count of equivalent paths. Where two fragments meet, a constant is per site, and is to be multiplied by both coverages. The adsorbate's atoms vibrate harmonically on a rigid slab, with imaginary modes and those under 50 cm⁻¹ raised to that, which understates the entropy of what is loosely bound.", "°C": [200, 300, 400], "forward": {"rev-vdW-DF2_zero_point_change_to_the_top_eV": -0.02, "rev-vdW-DF2_prefactor_over_the_top_at_300_°C_per_s": "4.6e+11", "log10_rate_constant_per_s": {"rev-vdW-DF2": [10.0, 10.3, 10.5], "r²SCAN+rVV10": [10.4, 10.6, 10.8], "optB88-vdW": [9.9, 10.2, 10.4], "RPBE": [8.7, 9.2, 9.6], "range": [1.7, 1.4, 1.2], "range_without_RPBE": [0.5, 0.4, 0.4]}}, "backward": {"rev-vdW-DF2_zero_point_change_to_the_top_eV": 0.03, "rev-vdW-DF2_prefactor_over_the_top_at_300_°C_per_s": "2.0e+13", "log10_rate_constant_per_s": {"rev-vdW-DF2": [-0.4, 2.0, 3.7], "r²SCAN+rVV10": [-1.2, 1.4, 3.1], "optB88-vdW": [0.1, 2.4, 4.1], "RPBE": [2.3, 4.3, 5.6], "range": [3.5, 2.9, 2.5], "range_without_RPBE": [1.3, 1.0, 1.0]}}, "from_the_gas": {"about": "Of an ideal gas that is trapped at every collision, and then either leaves or takes this step, on 15 sites a nm².", "collisions_per_site_and_s_at_10_Pa": [8700.0, 7900.0, 7300.0], "log10_chance_per_collision": {"rev-vdW-DF2": [-3.1, -3.0, -3.0], "r²SCAN+rVV10": [-2.3, -2.4, -2.4], "optB88-vdW": [-2.5, -2.5, -2.5], "RPBE": [-8.0, -7.1, -6.4], "range": [5.7, 4.7, 4.0], "range_without_RPBE": [0.8, 0.6, 0.6]}}}, "in_rev-vdW-DF2": {"apart": {"SiHF3*": "no bond to the slab", "SiF3*": "Si to 2 Mo; F to 1 Mo", "H*": "H to 2 Mo"}, "along_the_path": {"before": {"eV_against_the_top_on_the_structures_mesh": -0.11, "parting_Si2–H3_Å": 1.47, "bonded": "no bond to the slab"}, "top": {"eV_against_the_top_on_the_structures_mesh": 0.0, "parting_Si2–H3_Å": 1.5, "bonded": "no bond to the slab"}, "after": {"eV_against_the_top_on_the_structures_mesh": -0.54, "parting_Si2–H3_Å": 2.24, "bonded": "F to 1 Mo; Si to 2 Mo; H to 1 Mo and 1 Si"}}, "at_the_top": {"bonds_to_the_slab_Å": "none, and the nearest contact is 2.19 Å", "own_bonds_Å": {"F1–Si2": 1.58, "Si2–H3": 1.5, "Si2–F4": 1.58, "Si2–F5": 1.58}, "bader_charge_e": -0.07, "bader_charges_e": {"F1": -0.84, "Si2": 3.14, "H3": -0.67, "F4": -0.85, "F5": -0.84}, "work_function_eV": {"clean": 4.92, "with_it": 5.03}, "largest_move_of_a_slab_atom_Å": 0.11, "wavenumbers_cm-1": "25i 24 25 28 90 100 288 292 391 675 779 847 947 952 2042", "structure_Å": "F1 0.00 0.00 3.32; Si2 0.57 1.25 2.52; H3 1.00 0.75 1.18; F4 -0.58 2.34 2.44; F5 1.79 1.85 3.32"}}, "notes": ["SiHF3* is taken as it lands from the gas, with no full bond from its Si to the slab. A form with one may be much lower, and may be the one in which it lands on another face.", "In RPBE the reactant lies above the free molecule at this structure, so that method's rates here mean little."], "run_times": ["a search for a fragment's poses with the learned potential PET-MAD (59 atoms): 636 s on 16 vCPUs (AMD EPYC).", "a search for a step's saddles with the learned potential PET-MAD (59 atoms): 1,509 s on 16 vCPUs (Intel Xeon).", "rev-vdW-DF2 search for a saddle and its ends in our DFT code, with the learned potential PET-MAD choosing the steps (59 atoms): 1,459 s on 16 vCPUs (AMD EPYC).", "rev-vdW-DF2 relaxation of a slab in our DFT code (54 atoms): 20 s on 16 vCPUs (AMD EPYC).", "rev-vdW-DF2 single point on a slab in our DFT code, with a search for lower electronic states, 3 runs (54 to 59 atoms): 17 to 161 s each on 16 vCPUs (AMD EPYC, Intel Xeon).", "r²SCAN+rVV10 single point on a slab in our DFT code, with a search for lower electronic states, 2 runs (54 to 59 atoms): 51 to 128 s each on 16 vCPUs (AMD EPYC, Intel Xeon).", "optB88-vdW single point on a slab in our DFT code, with a search for lower electronic states, 2 runs (54 to 59 atoms): 29 to 41 s each on 16 vCPUs (AMD EPYC, Intel Xeon).", "RPBE single point on a slab in our DFT code, with a search for lower electronic states, 2 runs (54 to 59 atoms): 24 to 41 s each on 16 vCPUs (AMD EPYC, Intel Xeon).", "searches for saddles and their ends with a learned potential, and not DFT (59 atoms): 10 s on one shared H100.", "rev-vdW-DF2 force constants of an adsorbate by finite differences in our DFT code (59 atoms): 505 s on 16 vCPUs (Intel Xeon)."]}